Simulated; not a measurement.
{"formula": "YMgZn0.476Al0.524", "space_group": "P-62m", "property": "random alloy", "of": {"alloy": "YMgZn1-xAlx", "x": 0.524}, "method": {"name": "r²SCAN on a special quasirandom cell of 63 atoms, at 0 K and without the entropy of mixing", "program": "The DFT code, and icet 4.0 for the arrangement", "known_error": "We have no test on such alloys, and in our tests on eight alloys of two metals, the mixing energy missed the measured or fitted one by 17 meV per atom on average, and by 48 in Cu–Au."}, "notes": ["Neither end member was found to have moments, and the cell was calculated without spin.", "The distances are means over each shared site's 9 nearest atoms.", "Zn is spread evenly over 2 kinds of site, though real atoms may prefer one.", "The formation energy is relative to hcp Y (ferromagnetic in r²SCAN, unlike the real metal; the moments lower that metal by about 40 meV per Y atom), hcp Mg, fcc Al and hcp Zn."], "structure": {"cell": {"a": 7.299, "c": 4.521}, "sites": [["Y", "3f", 0.4243, 0, 0], ["Mg", "3g", 0.7589, 0, 0.5], [{"Zn": 0.476, "Al": 0.524}, "1a", 0, 0, 0], [{"Zn": 0.476, "Al": 0.524}, "2d", "1/3", "2/3", 0.5]], "relaxed_in": "r²SCAN", "starting_structure": "one between the relaxed YMgZn and YMgAl, both begun in the structure of YMgZn, which is a calculated one from the Materials Project"}, "values": {"mixing_energy_meV_per_atom": 6.6, "interaction_parameter_eV_per_shared_site": 0.079, "formation_energy_eV_per_atom": -0.335, "density_g_per_cm3": 3.78, "volume_Å3_per_atom": 23.18, "volume_above_vegards_law_percent": -0.3, "mean_nearest_neighbour_distances_Å": {"Y–Zn": 3.12, "Y–Al": 3.14, "Mg–Zn": 2.83, "Mg–Al": 2.87}}, "ground_state": {"method": "r²SCAN", "program": "dft", "energy_above_hull_meV_per_atom": 21}, "notes_on_the_results": {"notes": ["Among measured and predicted phases the hull is of Y3Mg3ZnAl2 (P-62m) and YMgZn (P-62m), and lies 14 meV per atom below the end members in this structure, from which the mixing energy is taken.", "The mixing energy takes the end members on the cell's own k-points, and would be 6.9 meV per atom with them on their usual meshes. In our tests on small cells of metals, the k-points left errors of up to 4 meV per atom in the mixing energy.", "The structure is the supercell's average, in YMgZn's symmetry, and the atoms lie up to 0.06 Å from its sites. A learned potential took the relaxation's first steps, and DFT finished it."]}, "run_times": {"this_property": ["r²SCAN single point, 10 runs (9 atoms): from 13 s (225 k-points, light settings) to 32 s (225 k-points, spin-polarised, light settings) on 4 vCPUs (AMD EPYC), summing to 3.2 min.", "r²SCAN single point, 4 runs (18 atoms, spin-polarised, light settings): from 11 s (5×5×5 k-mesh) to 32 s (162 k-points) on 16 vCPUs (AMD EPYC), summing to 86 s.", "r²SCAN relaxation (9 atoms, 225 k-points, 6 steps): 28 s on 4 vCPUs (AMD EPYC).", "r²SCAN relaxation (9 atoms, 588 k-points, 6 steps): 18 s on 16 vCPUs (AMD EPYC).", "r²SCAN single point with band energies (9 atoms, 270 k-points, bands at 120 k-points): 14 s on 16 vCPUs (AMD EPYC).", "The learned potential PET-MAD, first guess at the structure, which DFT may not use (9 atoms): 13 s on 4 vCPUs (AMD EPYC).", "r²SCAN single point, 6 runs (9 atoms): from 9 s (200 k-points, light settings) to 17 s (539 k-points) on 4 vCPUs (AMD EPYC), summing to 75 s.", "r²SCAN single point, 3 runs: from 20 s (9 atoms, 560 k-points) to 2.6 min (63 atoms, 80 k-points) on 16 vCPUs (AMD EPYC), summing to 3.3 min.", "r²SCAN relaxation, 3 runs (9 atoms): from 9 s (96 k-points, 2 steps) to 18 s (112 k-points, 6 steps) on 4 vCPUs (AMD EPYC), summing to 45 s.", "r²SCAN relaxation (63 atoms, 36 k-points, 5 steps): 2.9 min on 16 vCPUs (AMD EPYC).", "r²SCAN single point with band energies (9 atoms, 243 k-points, bands at 116 k-points): 9 s on 16 vCPUs (AMD EPYC).", "The learned potential PET-MAD, relaxations of the shaken end members, with the choice of their supercell (63 atoms): 24 s on 4 vCPUs (AMD EPYC).", "icet and the learned potential PET-MAD, search for a special quasirandom structure, and its relaxation to start DFT from (63 atoms): 38 s on 4 vCPUs (Intel Xeon).", "Together these used 2.7 vCPU-hours.", "Its runs, timed or not, include those on its pure end members."]}}